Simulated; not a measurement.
{"formula": "La4Sb3O4", "space_group": "Amm2", "property": "plasma frequency and Fermi velocity", "method": {"name": "r²SCAN", "program": "The DFT code and BoltzTraP2 26.3.1", "known_error": "In our tests on 28 metals, its plasma frequencies missed the measured ones by 13% in the median and were mostly too high, most of all in the magnets Fe and FeSn, at 1.7 and 2.6 times the measured."}, "notes": ["BoltzTraP2 interpolated the bands from 972 irreducible k-points. The sums over the Fermi surface are at 300 K, without spin–orbit coupling. The plasma frequency is Drude's, unscreened. All electrons are taken to have one mean free path λ, which isn't calculated. Correlations that make electrons heavier are left out."], "caution": "Some of these results are doubtful; see the notes after them.", "values": {"plasma_frequency_eV": 2.71, "rms_fermi_velocity_1e5_m_per_s": 7.17, "resistivity_times_mean_free_path_1e-16_ohm_m2": 50.4, "lowest_plasma_frequency_eV": 0.32, "highest_plasma_frequency_eV": 3.53, "resistivity_times_mean_free_path_along_best_axis_1e-16_ohm_m2": 29.8, "resistivity_times_mean_free_path_along_worst_axis_1e-16_ohm_m2": null}, "structure": {"cell": {"a": 8.481, "b": 4.175, "c": 14.655}, "sites": [["La", "2a", 0, 0, 0], ["La", "2b", 0.5, 0, 0.0155], ["La", "4c", 0.2404, 0, 0.6651], ["Sb", "2a", 0, 0, 0.2974], ["Sb", "4c", 0.3137, 0, 0.3586], ["O", "2a", 0, 0, 0.5766], ["O", "2b", 0.5, 0, 0.6017], ["O", "4c", 0.2453, 0, 0.0854]], "relaxed_in": "r²SCAN", "starting_structure": "a calculated one, made by putting other elements into a structure from the Materials Project or the Crystallography Open Database and relaxing it with the learned potential PET-OMat"}, "ground_state": {"method": "r²SCAN", "program": "dft", "energy_above_hull_meV_per_atom": 8, "magnetic_order": "none"}, "notes_on_the_results": {"notes": ["The plasma frequency is 3.53 eV along b, 3.08 along a and 0.32 along c, with a root mean square of 2.71. On their own k-mesh, these sums have 0.13 states per eV and atom at the Fermi level.", "The resistivity times λ is 29.8 × 10⁻¹⁶ Ω m² along b, 39.0 along a and 3000 along c, with a harmonic mean of 50.4. A product of over 999 isn't given as a value, since it is only rough, and the k-mesh's noise can make it far too low."]}, "run_times": {"this_property": ["r²SCAN single point with band energies, 7 runs (11 atoms, 192 k-points): from 20 s (bands at 66 k-points) to 85 s (bands at 972 k-points) on 16 vCPUs (AMD EPYC), summing to 5.4 min.", "BoltzTraP2, band interpolation and Boltzmann transport, 4 runs (11 atoms, 4 bands): from 4 s (392 irreducible k-points) to 9 s (972 irreducible k-points) on 4 vCPUs (AMD EPYC), summing to 25 s.", "Together these used 89 vCPU-minutes."]}}